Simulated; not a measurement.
{"formula": "NaLi2Bi", "space_group": "Fm-3m", "property": "relaxed structure and formation energy", "method": {"name": "r²SCAN", "program": "dft", "known_error": "On compounds other than oxides and halides in our tests, it missed measured formation enthalpies by 0.06 eV per atom and volumes by 1.6% on average. Its competing phases and elements may have used any of our builds. Put on one zero, their energies agreed within 0.13 meV per atom in nine of ten, but about one magnetic run in fifty ended in another state."}, "notes": ["A learned potential took the relaxation's first steps, and DFT finished it. No distortion of lower symmetry was looked for, except any that an order of spins or orbitals brings, so the crystal may be unstable against one.", "The values with spin–orbit coupling rest on a further run, with no atom moved. All the others leave it out. In our tests on four compounds of Pb, formation energies lay 0.12 eV per atom below measured enthalpies on average without the coupling, and 0.03 below with it.", "The hull is built from a list of measured and predicted phases of these elements, in the same method. Most of those were relaxed by a learned potential and then loosely by DFT, which in a few left the potential's cell as it was.", "Without spin–orbit coupling, which lowers free atoms of Tl, Pb, Bi and Po, the cohesive energy is too high.", "The formation energy is relative to bcc Na, bcc Li and rhombohedral Bi.", "Our list of phases has no other structure of this formula, so none was compared.", "The relaxed crystal is itself among the listed phases, one from the Materials Project.", "Its two gaps alone don't show whether spin–orbit coupling has inverted the bands.", "Without spin–orbit coupling, the gap in r²SCAN of a compound of Pb, Bi or Po can be far wider than the real one, as it is in PbTe and Bi₂Te₃.", "With spin–orbit coupling a gap in r²SCAN is usually too narrow, unless the bands are inverted, so it needn't be nearer the real one than the gap without."], "structure": {"cell": {"a": 6.958}, "sites": [["Na", "4a", 0, 0, 0], ["Li", "8c", 0.25, 0.25, 0.25], ["Bi", "4b", 0.5, 0.5, 0.5]], "relaxed_in": "r²SCAN", "before_relaxation": {"source": "a calculated one from the Materials Project", "space_group": "Fm-3m", "cell": {"a": 6.954}, "sites": [["Na", "4a", 0, 0, 0], ["Li", "8c", 0.25, 0.25, 0.25], ["Bi", "4b", 0.5, 0.5, 0.5]]}}, "values": {"formation_energy_eV_per_atom": -0.605, "energy_above_hull_meV_per_atom": 0, "cohesive_energy_eV_per_atom": 2.23, "band_gap_eV": 0.86, "gap_is_direct": false, "least_direct_gap_eV": 1.11, "density_g_per_cm3": 4.85, "volume_Å3_per_atom": 21.05, "magnetic_order": "none", "formation_energy_with_spin_orbit_eV_per_atom": -0.58, "band_gap_with_spin_orbit_eV": 0.28, "least_direct_gap_with_spin_orbit_eV": 0.57, "dimensions_of_bonding": 3, "is_polar": false, "nearest_neighbours_Å": {"Li–Bi": 3.01, "Na–Li": 3.01}, "neighbours": {"Na": "8 Li at 3.01 Å and 6 Bi at 3.48 Å", "Li": "4 Na at 3.01 Å and 4 Bi at 3.01 Å", "Bi": "8 Li at 3.01 Å and 6 Na at 3.48 Å"}, "shortest_distances_of_other_pairs_Å": {"Li–Li": 3.48}, "lowest_mixture_of_other_formulas": [{"formula": "Li3Bi", "space_group": "P6_3/mmc", "share_of_atoms": 0.5, "formation_energy_eV_per_atom": -0.631, "structure_is_from": "the Materials Project"}, {"formula": "Na2LiBi", "space_group": "P6_3/mmc", "share_of_atoms": 0.5, "formation_energy_eV_per_atom": -0.56, "structure_is_from": "OQMD"}], "energy_above_that_mixture_meV_per_atom": -9}, "notes_on_the_results": {"notes": ["No moments survive from a start with parallel spins.", "The band gap is indirect, from Γ to X. The least direct gap lies at Γ."]}, "run_times": {"relaxation_and_ground_state": ["r²SCAN single point, 3 runs (4 atoms): from 3 s (5×5×5 k-mesh, spin-polarised) to 5 s (5×5×5 k-mesh) on 4 vCPUs, summing to 11 s.", "r²SCAN relaxation (4 atoms, 5×5×5 k-mesh, 4 steps): 3 s on 4 vCPUs (AMD EPYC).", "r²SCAN single point with band energies, 4 runs (4 atoms, 7×7×7 k-mesh): from 5 s (bands at 11 k-points) to 7 s (bands at 68 k-points) on 4 vCPUs (Intel Xeon), summing to 24 s.", "r²SCAN+SOC single point with band energies, 2 runs (4 atoms, 5×5×5 k-mesh): 7 s (bands at 8 k-points) and 7 s (with a search for the band edges over many further k-points) on 4 vCPUs (Intel Xeon).", "Together these used 3.5 vCPU-minutes."]}}